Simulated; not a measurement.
{"formula": "Cd(C2H6OS)2(SCN)2", "space_group": "P-1", "property": "lattice thermal conductivity", "of": {"temperature_K": 600}, "method": {"name": "the phonons' Boltzmann equation with three-phonon, four-phonon and isotope scattering, and wave-like tunnelling between branches, on forces from r²SCAN+rVV10", "program": "The DFT code, phono3py 4.13 and FourPhonon 1.3, with our own scripts for the force constants", "known_error": "In our tests near 300 K, some in PBEsol, crystals that were too anharmonic for this method or had imaginary modes came out at 0.3 to 4 times the measured value."}, "notes": ["An element's sites are numbered in the order in which the structure lists them.", "Wavevectors q are in the reciprocal axes of the conventional cell.", "The remaining notes are on the crystal's structure and ground state.", "The gap in r²SCAN+rVV10 is typically 20 to 30% too narrow, by our tests."], "caution": "Some of these results are doubtful; see the notes after them.", "structure": {"cell": {"a": 5.837, "b": 7.786, "c": 8.081, "alpha": 112.37, "beta": 103.79, "gamma": 95.83}, "sites": [["N", "2i", 0.2532, 0.8104, 0.897], ["H", "2i", 0.0358, 0.7978, 0.5293], ["H", "2i", 0.1573, 0.435, 0.5891], ["H", "2i", 0.1198, 0.6043, 0.3608], ["H", "2i", 0.3203, 0.0752, 0.5406], ["H", "2i", 0.5257, 0.3003, 0.6869], ["H", "2i", 0.51, 0.1205, 0.772], ["Cd", "1a", 0, 0, 0], ["C", "2i", 0.0281, 0.332, 0.6006], ["C", "2i", 0.4078, 0.1806, 0.6843], ["C", "2i", 0.4116, 0.7742, 0.8327], ["O", "2i", -0.0069, 0.8984, 0.2345], ["S", "2i", 0.181, 0.2736, 0.7857], ["S", "2i", 0.3739, 0.284, 0.2615]], "relaxed_in": "r²SCAN+rVV10", "starting_structure": "a measured one from the Crystallography Open Database"}, "values": {"conductivity_W_per_m_K": null}, "ground_state": {"method": "r²SCAN+rVV10", "program": "dft", "energy_above_hull_meV_per_atom": 238, "magnetic_order": "none"}, "notes_on_the_results": {"notes": ["The conductivity isn't settled, since at 600 K the calculated widths of its phonons are on average 79.7% of their frequencies, counting none as over 100%, and we trust this perturbation theory only up to 8%. Without four-phonon scattering, whose calculated rates are unsure once they are so high, the mean width would be 16.0%. The fitted force constants give no imaginary phonon.", "Much of the heat would pass by tunnelling between modes, which this method overestimates in a crystal of weakly bound layers, chains or molecules. The solution itself came to 5.43 W/(m K), as a mean over directions. That and the figures below may be far off, and count as no values. In our tests, crystals that were too anharmonic mostly came out at 0.4 to 0.9 times their measured conductivities, but CuI at 4 times. The force constants were fitted to the forces in 142 randomly displaced supercells, with Born charges found by perturbation theory with r²SCAN.", "By direction, the solution came to 5.52 W/(m K) along a, 4.96 along b and 4.98 along c, and its principal values are 3.97, 5.72 and 6.59. The lowest lies 38° from b. The lowest isn't settled, since much of it is tunnelling between modes, which this method overestimates across weakly bound layers or chains. The middle principal value, 5.72, may be too high, since 100% of it is tunnelling between modes, which this method overestimates across weakly bound chains or molecules.", "The heat capacity is 2.35 MJ/(m³ K). In displacements as large as classical thermal motion's, the cubic forces are 23% of the harmonic ones. The strongest bonds set that figure, which says little of a loosely held atom. Over all the modes, most of which carry little heat, the phonons' widths are on average 79.7% of their frequencies, and would be 16.0% without four-phonon scattering. Four-phonon collisions make 85% of the scattering of those that carry the heat.", "Half of the heat is carried by phonons below 33 cm⁻¹, and nine tenths below 812, in a spectrum that reaches 3152 and whose widest gap runs from 2156 to 3023. Half is carried by free paths of over 0.12 nm, in modes that hold 0.87% of the heat capacity. Half is carried by phonons that are faster than 1.5 km/s, and half by those that live longer than 0.08 ps. These medians follow whichever modes still carry the heat, so more scattering can raise them.", "By frequency, in steps of 100 cm⁻¹ from zero, the shares of the heat are 75, 11, 1, 0, 1, 0, 0, 0 and 7%, with 5% above 900. By branch, counted from the lowest at each wavevector, the first 6 carry 28, 27, 6, 3, 2 and 3%, and the other 75 together 31%.", "These are the 8 modes with the largest shares of the heat on this mesh of 175 wavevectors, each with its number of equivalent wavevectors, its frequency, speed and lifetime, and their joint share: branch 1 at q = (1/7, 0, 0), ×2, 15 cm⁻¹, 1.8 km/s, 0.48 ps, 5.8%; branch 2 at q = (1/7, 0, −1/5), ×2, 23 cm⁻¹, 2.7 km/s, 0.16 ps, 4.8%; branch 1 at q = (0, 1/5, −1/5), ×2, 15 cm⁻¹, 1.9 km/s, 0.28 ps, 4.3%; branch 1 at q = (1/7, 1/5, 0), ×2, 24 cm⁻¹, 1.6 km/s, 0.42 ps, 3.5%; branch 2 at q = (1/7, 1/5, 0), ×2, 28 cm⁻¹, 2.2 km/s, 0.16 ps, 2.5%; branch 2 at q = (1/7, 0, 0), ×2, 16 cm⁻¹, 2.2 km/s, 0.12 ps, 2.2%; branch 1 at q = (0, 1/5, 0), ×2, 13 cm⁻¹, 1.2 km/s, 0.34 ps, 2.2%; branch 2 at q = (0, 1/5, −1/5), ×2, 20 cm⁻¹, 2.1 km/s, 0.11 ps, 2.1%. The modes nearest Γ also stand for the longer waves that the mesh misses, so their shares, and those of the lowest frequencies, depend on the mesh. The four-phonon rates are sampled at random, so the lifetime and share of a mode that is scattered mostly that way can be far off.", "It would be 2% higher without four-phonon scattering, the same with one isotope of each element, and the same by relaxation times. Tunnelling between modes gives 100% of it, or 5.4 W/(m K), which is left out of the shares of the heat above. In grains of 100 nm, whose walls scatter every phonon, it is 5.43 W/(m K), or 100% as much. That includes 5.4 W/(m K) of tunnelling, which was calculated again with the walls' scattering added to the modes' widths. Of the heat in those grains, tunnelling aside, half is carried below 33 cm⁻¹ and nine tenths below 812, and the lowest three branches carry 61%. Tunnelling isn't calculated again for the mean values without four-phonon scattering and with one isotope of each element, but is held at 5.4 W/(m K).", "By the fitted force constants, the lowest optical mode at Γ is 43 cm⁻¹, with 40% of its kinetic energy on S (38% on S1) and 31% on C (23% on C2); and the lowest mode of the waves that double the cell, at q = (0, 1/2, 0), is 21 cm⁻¹, with 35% of its kinetic energy on S (19% on S1 and 16% on S2), 28% on Cd and 19% on C. Under 40 cm⁻¹ the fit can be off by tens of cm⁻¹, and can hide a weak instability. A mode can be low because its atoms are heavy, so these shares needn't show which atom is held most loosely.", "At 600 K its phonons are strongly damped. Heat then also shifts their frequencies, which is left out, and can change the value by a third or more. The widths and the four-phonon share may be too high, and the conductivity too low, since the crystal has stiff bonds, with phonons up to 3152 cm⁻¹, and where such bonds swing, as in a molecular ion, this method can overstate four-phonon scattering. Hydrogen's zero-point motion is large, and its effect on the force constants is left out. In our test, r²SCAN gave LiH 1.5 times its measured conductivity, and NaH 3 times a pressed pellet's.", "In its harmonic spectrum, by frozen waves, a mode at Γ or on the zone's boundary is too soft, beside the calculation's noise, to be sure of its frequency or that it's real.", "The remaining notes are on the crystal's structure and ground state.", "Its volume ends 6% smaller than in the measured structure from which it began. The calculation leaves out thermal and zero-point expansion."]}, "run_times": {"this_property": ["Drawing of randomly displaced supercells: 7 s on 4 vCPUs (AMD EPYC).", "r²SCAN+rVV10 single point, 146 runs: from 4 s (81 atoms, 3 k-points) to 22 s (135 atoms, 2×2×2 k-mesh) on 16 vCPUs, summing to 23 min.", "r²SCAN DFPT permittivity and Born charges with their ground state (27 atoms, 36 k-points, further k-points of its own for the field's response): 19 s on 16 vCPUs (AMD EPYC).", "phono3py and FourPhonon, phonon Boltzmann transport with three-phonon scattering and randomly sampled four-phonon processes, after a fit of force constants to given forces (27 atoms, 175 three-phonon q-points): 24 min on 16 vCPUs (Intel Xeon).", "Together these used 13 vCPU-hours."]}}